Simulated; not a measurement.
{"material": "amorphous HfO₂", "defect": "Sr in place of Hf", "method": "These results are calculated by density functional theory, in the hybrid HSE06 unless a key names another functional. The film is modelled by 6 periodic cells, with no surface, which were chosen from 12 for a low energy and a wide gap. First the learned potential PET-MAD-S 1.6 quenched them from the melt at about 70 K/ps, with springs to keep hot anions from pairing. r²SCAN then aged each by keeping whichever of over 100 local disturbances lowered it, and r²SCAN+rVV10 relaxed it to zero stress. Plain r²SCAN then relaxed its atoms once more. Each site is a random Hf atom of a cell. The film only relaxes about the defect, and isn't melted or annealed with it, so an impurity that was there during growth may be bonded otherwise. Our plane-wave PAW DFT code relaxed each charge at fixed volume and spin, first in r²SCAN (500 eV) from distorted starts and from the neighbouring charges' structures, and then in HSE06 (450 eV) from the best of those, at Γ. Spin–orbit coupling and zero-point motion are left out. Charged cells have Kumagai and Oba's correction, and vertical levels that of Gake et al., both in our own code, with the film's dielectric constants from perturbation theory in r²SCAN, at Γ in one to three of its cells.", "known_error": "In our tests, mostly on vacancies, H and main-group guests in oxides and nitrides, a site's thermodynamic level in HSE06 moved by 0.05 eV in VASP at the same structures (root mean square), by 0.2 in a cell four times as large, and by 0.2 with 60% more starts, which moved a mean of six sites by 0.1. Most hardly moved, and a few by 1 eV or more. Those starts moved HSE06's vertical levels by 0.4 eV, and formation energies in both HSE06 and r²SCAN by 0.2, apart from two sites in Si₃N₄. Where we compared them, HSE06's gaps of such cells lay from about 1.5 eV under measured ones (SiO₂ and AlN) to about 1 over (Nb₂O₅), so whether a level near an edge is in a real film's gap isn't settled.", "check_against_measurements": "In HSE06, eleven vertical levels in amorphous oxides were 0.9 eV from measured absorption, photoemission and detrapping energies (root mean square), which misses our bar of 0.6, though an absorption also has the attraction that these leave out. The error in a change was 1.2 eV, against 2.1 for predicting none. HSE06's thermodynamic levels in two silicate glasses failed against redox potentials in melts: under 80% of pairs were in order, and changes were worse than predicting none. A melt compensates each charge and these cells don't, and the errors follow the defect's charge, by about 1 eV for each unit.", "definitions": "A level is the Fermi level at which two relaxed charges are equal in energy, whatever barrier lies between them. A vertical level keeps the atoms of its first charge, and has no attraction between electron and hole. Each method's edges are its own highest filled and lowest empty levels of the same cell with nothing added. They can be tail states, and they and the film's own traps can lie on the miscoordinated atoms that a fast quench leaves. U is the level at which a charge gains an electron less that at which it loses one. It is given only at sites where every carrier is on or beside the defect, and the spin on the Sr changes in both steps with no bond between anions made or broken, so its mean needn't be the difference of the mean levels. A carrier counts as spread if under about half of it lies in a sphere of 15 atoms' volume. So small a cell can't hold a shallow, hydrogen-like state. A state with no unpaired electron is spin-restricted. Each method has its own state of each charge, which is the lowest that it found, except that one with a spread carrier has to be 0.7 eV lower to count, and one with a carrier trapped elsewhere 0.5 eV. Charges that weren't tried can be lower, as the film itself can trap further carriers. A bond is any contact within 0.45 Å of the covalent radii's sum that no third atom bridges at over 80°. Formation energies have the Fermi level at the method's own valence edge, and exchange atoms with fcc Sr and hcp Hf. They leave out what the glass itself gained, where undoing the defect shows a gain. If the Sr held all the change, its formal valence would be the charge plus 4. An atom's spin or share is that in its Voronoi cell.", "charges_tried": ["0", "−1", "−2"], "site": "2 of 6", "place_angstrom": [9.97, 4.2, 0.06], "bonds_of_the_Hf_that_was_there_in_r2scan": "O at 1.90, O at 2.02, O at 2.04, O at 2.06, O at 2.32, O at 2.38 Å", "the_host_cells_atoms_by_number_of_bonds_in_r2scan": {"Hf": {"6": 9, "7": 20, "8": 6, "9": 1}, "O": {"2": 1, "3": 37, "4": 32, "5": 2}}, "structure_before_relaxing_made_from_the_r2scan_host": {"lattice_angstrom": [[10.716, 0.198, -0.135], [0.195, 10.856, 0.181], [-0.131, 0.181, 10.721]], "positions_angstrom": {"Hf1": [1.67, 3.96, 5.41], "Hf2": [6.84, 9.04, 3.73], "Hf3": [1.4, 0.49, 5.13], "Hf4": [10.37, 1.7, 2.47], "Hf5": [6.75, 5.89, 2.44], "Hf6": [5.94, 1.47, 8.75], "Hf7": [9.3, 11.17, 10.78], "Hf8": [10.06, 5.91, 7.61], "Hf9": [9.34, 3.9, 4.69], "Hf10": [2.89, 4.46, 9.14], "Hf11": [5.9, 4.32, 7.35], "Hf12": [5.94, 4.17, 10.67], "Hf13": [2.96, 1.64, 7.52], "Hf14": [10.06, 9.2, 4.92], "Hf15": [5.26, 6.97, 9.06], "Hf16": [3.14, 9.58, 9.57], "Hf17": [7.66, 6.71, 5.67], "Hf18": [6.6, 9.41, 0.5], "Hf19": [2.44, 4.19, 1.81], "Hf20": [4.82, 9.37, 6.46], "Hf21": [1.61, 8.99, 2.24], "Hf22": [10.19, 6.52, 2.88], "Hf23": [7.77, 9.19, 8.01], "Hf24": [6.88, 1.93, 2.2], "Hf25": [0.23, 10.12, 8.13], "Hf26": [4.4, 6.13, 4.87], "Hf27": [4.11, 7.13, 1.28], "Hf28": [2.0, 7.46, 6.84], "Hf29": [1.72, 1.21, 0.14], "Hf30": [8.98, 7.84, 10.76], "Hf31": [9.47, 2.66, 7.6], "Hf32": [4.57, 2.64, 4.63], "Hf33": [1.31, 6.86, 10.36], "Hf34": [4.22, 10.75, 2.73], "Hf35": [7.54, 0.67, 5.51], "O36": [5.91, 6.32, 6.53], "O37": [1.08, 9.46, 6.24], "O38": [8.3, 10.36, 4.19], "O39": [10.89, 7.74, 1.1], "O40": [1.42, 5.94, 8.25], "O41": [3.9, 3.96, 0.49], "O42": [8.36, 4.91, 6.44], "O43": [4.77, 8.72, 10.52], "O44": [1.63, 2.27, 1.87], "O45": [2.92, 12.92, 5.52], "O46": [9.86, 4.17, 8.78], "O47": [5.77, 6.01, 0.48], "O48": [3.08, 4.05, 3.8], "O49": [10.38, 2.18, 0.23], "O50": [2.34, 2.45, 9.4], "O51": [8.77, 2.79, 3.06], "O52": [10.02, 6.48, 9.68], "O53": [5.26, 10.09, 4.49], "O54": [4.22, 5.5, 7.98], "O55": [8.57, 6.46, 1.55], "O56": [6.48, 1.84, 4.32], "O57": [3.57, 8.38, 7.98], "O58": [6.67, 10.97, 7.29], "O59": [7.33, 10.84, 9.79], "O60": [0.13, 5.08, 4.43], "O61": [7.0, 8.8, 5.87], "O62": [0.42, 2.4, 4.34], "O63": [8.83, 2.14, 5.75], "O64": [1.35, 4.74, 10.56], "O65": [10.68, 10.97, 4.02], "O66": [6.36, 8.0, 1.96], "O67": [7.37, 2.75, 7.96], "O68": [8.59, 9.35, 1.06], "O69": [3.64, 8.67, 2.54], "O70": [2.53, 3.62, 7.25], "O71": [4.54, 1.8, 2.78], "O72": [8.55, 0.98, 1.52], "O73": [10.65, 4.05, 6.44], "O74": [2.51, 5.83, 5.66], "O75": [3.22, 0.0, 0.67], "O76": [6.55, 5.36, 8.98], "O77": [4.63, 5.95, 2.85], "O78": [8.79, 7.82, 4.11], "O79": [1.26, 8.44, 8.75], "O80": [4.18, 0.38, 8.78], "O81": [0.54, 10.55, 1.32], "O82": [3.32, 10.74, 6.54], "O83": [2.19, -0.24, 3.37], "O84": [8.21, 5.38, 3.88], "O85": [5.37, 4.34, 5.25], "O86": [2.31, 6.24, 1.68], "O87": [6.34, 3.89, 2.11], "O88": [6.27, 7.04, 4.18], "O89": [4.9, 2.24, 6.76], "O90": [5.87, 8.63, 8.04], "O91": [10.81, 4.87, 1.8], "O92": [6.27, 1.91, 0.17], "O93": [0.72, 1.14, 7.0], "O94": [8.09, 4.01, 0.23], "O95": [6.27, 10.57, 2.16], "O96": [10.72, 7.36, 6.23], "O97": [2.37, 8.43, 0.4], "O98": [3.75, 7.97, 5.53], "O99": [9.25, 10.14, 6.7], "O100": [8.51, 7.34, 7.49], "O101": [0.61, 8.02, 3.7], "O102": [9.55, 9.42, 9.36], "O103": [4.92, 3.32, 8.99], "O104": [7.22, 8.08, 9.89], "O105": [3.35, 6.57, 10.04], "O106": [1.63, 10.9, 9.43], "O107": [9.58, 1.03, 8.72], "Sr108": [9.97, 4.2, 0.06]}}, "gap_in_hse06_ev": 5.43, "gap_in_r2scan_ev": 4.33, "levels": [{"charges": "0/−1", "above_valence_edge_in_hse06_ev": 1.89, "below_conduction_edge_in_hse06_ev": 3.54, "above_valence_edge_in_r2scan_ev": 0.91, "notes_on_hse06": ["Here the spin changes on the atoms beside the Sr, and hardly on the Sr itself."]}, {"charges": "−1/−2", "above_valence_edge_in_hse06_ev": 1.31, "below_conduction_edge_in_hse06_ev": 4.12, "above_valence_edge_in_r2scan_ev": 0.65, "notes_on_hse06": ["Here the spin changes on the atoms beside the Sr, and hardly on the Sr itself."]}, {"charges": "0/−2", "above_valence_edge_in_hse06_ev": 1.6, "below_conduction_edge_in_hse06_ev": 3.83, "above_valence_edge_in_r2scan_ev": 0.78}], "vertical_levels": [{"from_charge": "−1", "to_charge": "−2", "above_valence_edge_in_hse06_ev": 3.23, "below_conduction_edge_in_hse06_ev": 2.2}], "states_in_hse06": [{"charge": "0", "unpaired_electrons": 0, "carriers": "on or beside the defect", "lowest_of_the_charges_tried_at_fermi_levels": "below 1.60 eV", "formation_energy_in_r2scan_ev": 4.96, "bonds_of_the_added_Sr": "O at 2.28, O at 2.33, O at 2.48, O at 2.48, O at 2.67, O at 2.87, O at 2.88, O at 2.93 Å", "new_bonds_between_anions": ["O87–O94 at 1.45 Å"], "other_minima": [{"uncorrected_energy_over_this_in_hse06_ev": 0.99, "unpaired_electrons": 2, "carriers": "some trapped elsewhere in the film"}], "unpaired_electrons_tried_in_either_method": [0, 2], "starts": {"HSE06": 4, "r²SCAN": 26}, "largest_force_ev_per_angstrom": 0.049, "relaxed_positions_of_atoms_that_moved_over_0.15_angstrom": {"Hf4": [10.32, 1.46, 2.64], "Hf7": [9.28, 11.18, 10.55], "Hf12": [5.57, 4.06, 10.72], "Hf14": [10.32, 8.94, 5.03], "Hf19": [2.19, 4.2, 1.82], "Hf24": [6.94, 1.61, 2.37], "Hf28": [2.14, 7.4, 6.93], "Hf29": [1.55, 1.22, 0.01], "Hf31": [9.62, 2.62, 7.82], "O37": [1.25, 9.41, 6.29], "O38": [7.97, 10.82, 3.82], "O41": [3.77, 3.84, 0.52], "O44": [1.07, 2.31, 1.67], "O46": [9.4, 4.34, 8.73], "O48": [2.95, 3.91, 3.71], "O49": [10.37, 1.9, -0.81], "O51": [8.74, 2.62, 3.22], "O52": [10.06, 6.64, 9.59], "O56": [6.49, 1.96, 4.48], "O60": [0.06, 5.07, 4.59], "O61": [6.99, 8.95, 5.79], "O63": [8.89, 2.17, 5.94], "O65": [10.62, 10.83, 4.2], "O72": [8.68, 1.27, 1.25], "O76": [6.43, 5.24, 9.14], "O78": [8.78, 7.98, 4.13], "O83": [2.08, -0.1, 3.29], "O87": [6.33, 3.73, 2.16], "O91": [10.95, 4.99, 1.98], "O94": [7.42, 4.18, 1.31], "O95": [6.18, 10.56, 2.01], "O99": [9.28, 9.99, 6.51], "O103": [4.78, 3.28, 8.96], "O106": [1.47, 10.79, 9.49], "O107": [9.17, 0.67, 8.29], "Sr108": [9.68, 4.02, 0.29]}}, {"charge": "−1", "unpaired_electrons": 1, "carriers": "on or beside the defect", "formation_energy_in_r2scan_ev": 5.87, "correction_included_in_hse06_ev": 0.12, "bonds_of_the_added_Sr": "O at 2.31, O at 2.46, O at 2.48, O at 2.50, O at 2.58, O at 2.71, O at 2.75 Å", "atoms_with_most_spin": [{"atom": "O91", "spin": 0.6, "from_the_added_atom_angstrom": 2.5, "bonds": "Hf at 2.11, Hf at 2.18, Sr at 2.50 Å"}, {"atom": "O60", "spin": 0.36, "from_the_added_atom_angstrom": 4.3, "bonds": "Hf at 2.03, Hf at 2.13, Hf at 2.19 Å"}], "other_minima": [{"uncorrected_energy_over_this_in_hse06_ev": 0.18, "unpaired_electrons": 1}, {"uncorrected_energy_over_this_in_hse06_ev": 0.83, "unpaired_electrons": 1}, {"uncorrected_energy_over_this_in_hse06_ev": 2.79, "unpaired_electrons": 1, "carriers": "some trapped elsewhere in the film"}], "unpaired_electrons_tried_in_either_method": [1], "starts": {"HSE06": 5, "r²SCAN": 16}, "largest_force_ev_per_angstrom": 0.036, "relaxed_positions_of_atoms_that_moved_over_0.15_angstrom": {"Hf5": [6.72, 5.66, 2.37], "Hf6": [6.11, 1.34, 8.81], "Hf10": [2.7, 4.49, 9.12], "Hf11": [6.05, 4.27, 7.35], "Hf12": [5.59, 4.11, 10.45], "Hf13": [3.38, 1.82, 7.43], "Hf17": [7.51, 6.66, 5.72], "Hf22": [10.05, 6.63, 2.92], "Hf24": [6.91, 2.17, 2.16], "Hf26": [4.13, 6.12, 4.6], "Hf32": [4.82, 2.84, 4.46], "O36": [6.03, 6.4, 7.04], "O41": [3.8, 3.92, 0.38], "O42": [8.0, 4.73, 6.26], "O45": [3.06, 12.98, 5.47], "O46": [9.77, 4.21, 8.65], "O48": [3.07, 4.23, 3.77], "O49": [10.38, 1.95, 0.25], "O51": [8.89, 2.89, 2.94], "O52": [10.08, 6.65, 9.56], "O54": [4.4, 5.26, 8.38], "O55": [8.62, 6.33, 1.43], "O56": [6.53, 1.64, 4.2], "O59": [7.37, 10.75, 9.92], "O60": [0.15, 5.02, 4.26], "O64": [1.28, 4.85, 10.63], "O66": [6.44, 7.85, 2.0], "O73": [10.58, 4.2, 6.32], "O76": [6.76, 5.07, 9.11], "O77": [4.63, 5.89, 2.65], "O81": [0.53, 10.48, 1.46], "O84": [8.32, 5.49, 3.79], "O85": [5.02, 4.62, 5.54], "O87": [6.15, 3.88, 3.28], "O88": [6.1, 6.94, 4.29], "O89": [5.17, 2.27, 6.49], "O90": [5.86, 8.78, 8.14], "O91": [10.99, 4.96, 2.05], "O93": [0.54, 1.15, 6.97], "O94": [7.21, 3.99, 1.14], "O95": [6.2, 10.43, 2.18], "O103": [4.87, 3.0, 8.78], "Sr108": [9.49, 4.23, 0.19]}}, {"charge": "−2", "unpaired_electrons": 0, "lowest_of_the_charges_tried_at_fermi_levels": "above 1.60 eV", "formation_energy_in_r2scan_ev": 6.52, "correction_included_in_hse06_ev": 0.36, "bonds_of_the_added_Sr": "O at 2.30, O at 2.38, O at 2.44, O at 2.50, O at 2.68, O at 2.73, O at 2.86, O at 2.98 Å", "other_minima": [{"uncorrected_energy_over_this_in_hse06_ev": 0.05, "unpaired_electrons": 0}], "unpaired_electrons_tried_in_either_method": [0], "starts": {"HSE06": 3, "r²SCAN": 12}, "largest_force_ev_per_angstrom": 0.031, "relaxed_positions_of_atoms_that_moved_over_0.15_angstrom": {"Hf4": [10.36, 1.54, 2.62], "Hf5": [6.71, 5.66, 2.41], "Hf7": [9.35, 11.21, 10.59], "Hf9": [9.23, 3.85, 4.86], "Hf12": [5.61, 4.12, 10.61], "Hf13": [3.15, 1.75, 7.41], "Hf19": [2.24, 4.29, 1.8], "Hf22": [10.09, 6.46, 3.02], "Hf24": [6.95, 2.14, 2.18], "Hf26": [4.14, 6.11, 4.65], "Hf29": [1.61, 1.26, 0.02], "Hf31": [9.46, 2.72, 7.92], "Hf32": [4.75, 2.77, 4.51], "O36": [6.0, 6.46, 6.97], "O42": [7.92, 4.72, 6.3], "O44": [1.16, 2.36, 1.7], "O45": [3.02, 13.02, 5.46], "O46": [9.32, 4.48, 8.78], "O48": [2.96, 4.24, 3.77], "O49": [10.39, 2.01, -0.75], "O51": [8.77, 2.67, 3.24], "O52": [10.1, 6.72, 9.62], "O53": [5.2, 9.95, 4.42], "O56": [6.48, 1.64, 4.3], "O60": [-0.05, 5.07, 4.68], "O63": [8.87, 2.12, 5.98], "O65": [10.69, 10.95, 4.19], "O67": [7.36, 2.75, 8.17], "O71": [4.29, 1.77, 2.82], "O72": [8.71, 1.34, 1.27], "O73": [10.55, 4.05, 6.64], "O74": [2.36, 5.86, 5.65], "O76": [6.51, 5.21, 9.14], "O78": [8.73, 7.77, 4.24], "O82": [3.49, 10.81, 6.44], "O85": [5.09, 4.57, 5.45], "O87": [5.95, 3.77, 3.06], "O88": [6.15, 6.93, 4.28], "O89": [5.06, 2.3, 6.66], "O90": [5.9, 8.79, 8.14], "O91": [11.03, 5.03, 2.07], "O93": [0.94, 1.06, 7.05], "O94": [7.36, 3.98, 1.17], "O99": [9.27, 9.98, 6.64], "O103": [4.81, 3.19, 8.9], "O106": [1.46, 10.8, 9.56], "O107": [9.28, 0.74, 8.36], "Sr108": [9.66, 4.14, 0.34]}}]}